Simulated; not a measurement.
{"formula": "Cu2CdSiSeS3", "space_group": "Cm", "property": "point defect", "of": {"defect": "F on S's site", "site": ["S", "4b", 0.3595, 0.2823, 0.2265]}, "method": {"name": "DD-RSH-CAM supercell at one k-point, with the atoms held where r²SCAN left them after a search in PBEsol, and corrected for its size", "program": "VASP 6.6.1, with our DFT code for the band gap and the permittivities, and pydefect 0.10.1 for the correction", "known_error": "Seventeen donors' levels were 0.19 eV from measured ones on average, but the six deeper than 0.1 eV were 0.4 off and the worst 1.7."}, "notes": ["Only the nearest neighbours are listed, so longer bonds may be left out.", "The remaining notes are on the crystal's structure and ground state.", "r²SCAN puts Cu's and Ag's filled d levels too high, so such a compound's gap is typically 0.6 to 1.1 eV too narrow, and can close."], "caution": "Some of these results are doubtful; see the notes after them.", "values": {"host_band_gap_eV": 2.66, "stable_charges": [1, 0, -1], "transition_levels": [{"charges": "+1/0", "above_valence_band_eV": 2.3, "below_conduction_band_eV": 0.36}, {"charges": "0/-1", "above_valence_band_eV": 2.5, "below_conduction_band_eV": 0.16}]}, "structure": {"cell": {"a": 7.823, "b": 7.805, "c": 6.473, "beta": 126.49}, "sites": [["Cu", "4b", 0, 0.2357, 0], ["Cd", "2a", 0.4908, 0, 0.4784], ["Si", "2a", 0.9813, 0, 0.4806], ["Se", "2a", 0.3443, 0, 0.7537], ["S", "2a", 0.8945, 0, 0.7394], ["S", "4b", 0.3595, 0.2823, 0.2265]], "relaxed_in": "r²SCAN", "starting_structure": "a calculated one from the Open Quantum Materials Database"}, "ground_state": {"method": "r²SCAN", "program": "our DFT code", "energy_above_hull_meV_per_atom": 14, "magnetic_order": "none"}, "notes_on_the_results": {"notes": ["Charges from +1 to −3 were calculated, in a supercell of 48 atoms whose images lie 10.1 Å apart. There, at one mean-value k-point, away from Γ, VASP relaxed 20 defect structures with PBEsol, and then, with r²SCAN, the best at each charge that the defect held. A relaxation stops, often at its first step in the second functional, once it is predicted to gain under 4 meV more in the first or 8 meV in the second, and that gain is counted. One that runs out of steps may have up to 50 meV left. The size correction (after Kumagai and Oba) uses a static permittivity of 9.2 to 10.3 by axis. Of two sites it is on the one that is lowest at a charge of +1, by 0.06 eV in PBEsol. Its other charges were started only there, and on another site its levels may differ.", "VASP then ran DD-RSH-CAM on five of the defect's structures and on the perfect cell, with the atoms held. Those are the states that were stable in r²SCAN or might become so, and the hybrid hasn't tested any other charge. The valence-band top is the perfect cell's highest level, moved by r²SCAN's step from its k-point to the true top, and the gap of 2.7 eV is DD-RSH-CAM's by our DFT code. DD-RSH-CAM's share of exact exchange falls from 100% at short range to 14% at long range, which is the inverse of the crystal's electronic permittivity, and is half way between at 0.4 Å. In our tests DD-RSH-CAM gives Cu₂O its measured gap, but makes those of CuCl, CuBr and CuI 0.5 to 0.8 eV too wide.", "As the Fermi level rises through the gap, the defect's charge goes from +1 to 0, then −1. (+1/0) lies 2.30 eV above the valence-band top and 0.36 eV below the conduction-band bottom. (0/−1) lies 2.50 eV above the valence-band top and 0.16 eV below the conduction-band bottom.", "Counting from the valence-band top, the study from r²SCAN's energies, in HSE06's gap of 2.1 eV, has (+1/−1) at 1.84 eV. That puts (+1/−1) 0.25 eV below HSE06's conduction-band bottom.", "At a charge of +1, it has 1 Si at 1.62 Å, where S had 1 Si at 2.15 Å, 2 Cu at 2.30 Å and 1 Cd at 2.56 Å (of which 2 Cu are now 3.32 Å away and 1 Cd is now 3.23 Å away), and lies 0.6 Å off the site. At a charge of 0, with one unpaired electron and 53% of the atoms' spin on one Cd, it has 1 Si at 1.62 Å and 1 Cd at 2.65 Å, where S had 1 Si at 2.15 Å, 2 Cu at 2.30 Å and 1 Cd at 2.56 Å (of which 2 Cu are now 3.18 to 3.23 Å away), and lies 0.8 Å off the site. At a charge of −1, it has 2 Cu at 2.16 Å and 1 Cd at 2.29 Å, where S had 1 Si at 2.15 Å, 2 Cu at 2.30 Å and 1 Cd at 2.56 Å (of which 1 Si is now 3.08 Å away), and lies 1.1 Å off the site, and one Cd atom has moved 1.1 Å towards the defect's site.", "At a charge of −2, DD-RSH-CAM leaves a force of 0.9 eV/Å, net of any in the perfect cell, on an atom of a localised state that misses being stable by 0.30 eV, so that state might gain up to some tenths of an eV by relaxing.", "The charge 0 is stable by only 0.10 eV, which is within this method's error, so it may not be stable at all."]}, "run_times": {"this_property": ["Our DFT code, r²SCAN DFPT permittivity and Born charges with their ground state (8 atoms, 128 k-points, further k-points of its own for the field's response): 59 s on 16 vCPUs (AMD EPYC).", "Our DFT code, RPA@r²SCAN dielectric matrix at one q-point with its ground state (8 atoms, 4 k-points, 663 empty bands, 150 eV screening cutoff): 21 s on 16 vCPUs (AMD EPYC).", "Our DFT code, DD-RSH-CAM single point (8 atoms, 100 k-points): 72 s on 16 vCPUs (AMD EPYC).", "Our DFT code, DD-RSH-CAM's screened stand-in single point with band energies (8 atoms, 100 k-points, bands at 3 k-points): 1.7 min on 16 vCPUs (AMD EPYC).", "Our DFT code, r²SCAN single point (8 atoms, 60 k-points): 7 s on 4 vCPUs (AMD EPYC 9R45).", "Our DFT code, HSE06 single point with band energies (8 atoms, 100 k-points, bands at 3 k-points): 95 s on 16 vCPUs (AMD EPYC).", "Our DFT code, r²SCAN single point with band energies (8 atoms, 128 k-points, bands at 4 k-points): 14 s on 4 vCPUs (AMD EPYC).", "Our DFT code, r²SCAN DFPT Γ-point phonons, permittivity and Born charges with their ground state (8 atoms, 128 k-points, further k-points of its own for the field's response): 3.9 min on 16 vCPUs (Intel Xeon).", "pydefect, finite-size charge corrections, 25 runs: 2 to 4 s each on 4 vCPUs, summing to 61 s.", "Its runs, timed or not, include those on the perfect crystal, and the semilocal search for the defect's structures."]}}